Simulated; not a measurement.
{"step": "SiF3N(CH3)2* → N(CH3)2* + SiF3*", "face": "TaSi₂(10-12)", "about": "Part of a network of reactions for the thermal atomic layer deposition of TaSi2 on itself. The slab was cut from the crystal at rev-vdW-DF2's lattice (a = 4.800, c = 6.586 Å), and is 7.6 Å thick, with its lowest 52% of atoms held and Si outermost. In rev-vdW-DF2 it had the lowest surface energy of 24 endings of 6 low-index faces that aren't polar, each in its smallest cell, at chemical potentials midway between those of the film's equilibria with its two neighbouring solids. In rev-vdW-DF2's tests of this slab with Cl, CO and an adatom, a finer k-mesh than the energies' moved an energy of adsorption by up to 0.009 eV (0.6%), a wider cell (where the site was the same) by 0.01 eV (0.7%), and more held layers by 0.06 eV (3.8%), where the percentages are of those energies' mean size.", "method": "Plane-wave PAW DFT in our DFT code. rev-vdW-DF2 made the structures and vibrations, from starts that learned potentials proposed, and r²SCAN+rVV10, optB88-vdW and RPBE are single points on those structures. optB88-vdW is close kin to rev-vdW-DF2, so their agreement shows little, and RPBE has no dispersion, so it binds large fragments too weakly. A star marks what is adsorbed. Each fragment is alone in its cell on a clean face, where a film that grows is crowded and rough. Energies are electronic, with no zero-point energy unless they say so. The slab is Ta27Si60, with its lowest 45 atoms held, in a cell of 1.53 nm² by 25 Å, with a dipole correction. Its k-mesh is 2×2 shifted for structures and 3×3 shifted for energies, which are extrapolated from a Gaussian smearing of 0.2 eV. Each energy had a search for lower electronic states. rev-vdW-DF2's also tested for a magnet, and the other methods have spin only where it found one. Wavenumbers are with the slab held still, so by the reduced mass the stretch of a bond to one of its atoms is too low, by up to about half where that atom is much the lighter. Reactants and products are each at their lowest found, and apart, from runs that aren't among those timed here. For a metal complex that any cycle doses, a whole silane, H2, O2, O3 and N2O, that is only among the forms in which it lands from the gas. Free molecules and solids were relaxed in rev-vdW-DF2 too, in cells and meshes of their own, and each method has one cutoff for them and the slab. Atoms count as bonded within 1.22 times the sum of their covalent radii plus 0.1 Å, and hollows of different stacking aren't told apart.", "search": "The learned potential PET-MAD began 18 scans and 40 guesses with the bonds half made, and refined the lowest. Another learned potential climbed from 32 copies of the lowest tops. DFT tried 3 of the lowest paths, and a lower one may exist. Moves between sites and conformers are taken to be faster than the step. One calculator jumped between all these structures, which is the likely cause of any warning on its trajectory's energy.", "known_errors": ["Against 15 barriers of small molecules on Ru, Rh, Ir and NiAl, derived from measurements (three are those of functionals that match molecular beams, one of them RPBE), the mean absolute error was 0.41 eV (46% of the mean size) in rev-vdW-DF2, 0.50 (55%) in r²SCAN+rVV10, 0.35 (39%) in optB88-vdW and 0.16 (18%) in RPBE. On average rev-vdW-DF2 put the 7 from the gas 0.56 eV (77%) too low, the 5 splittings on the surface 0.29 eV (31%) too low and the 3 recombinations 0.28 eV (22%) too high. In rev-vdW-DF2, 29 differences between them of over 0.2 eV (0.87 on average) were 58% off, and 86% had the right sign. So rev-vdW-DF2 missed our pass mark (0.2 eV and 25%, with differences under 50% off and 85% right in sign). RPBE met it. Trends between faces are barely tested. No measured case had a halogen, a precursor or a large ligand, or was on Mo or a silicide.", "A random 162 steps were searched again on PET-MAD alone, about three times as hard and from another seed. In rev-vdW-DF2 its top was over 0.1 eV lower (about 14% of a typical barrier) in 24, and that much higher in 11. Only 10 of the lower ones were converged saddles that lead to the products, and those were at most 0.5 eV lower.", "As a test of the program alone, VASP made r²SCAN+rVV10 single points on the same structures for 1099 steps of smaller fragments without spin. Its barriers differed from our DFT code's by a mean 0.004 eV (0.6% of their mean size), and by at most 0.03."], "outcome": "The top is a saddle that was converged on DFT's forces, with a negative curvature along its mode. DFT relaxations from its two sides gave the structures before and after it. Those could stop at 0.05 eV/Å, so either may be a shelf and no true minimum.", "top_above_the_reactants_eV": {"rev-vdW-DF2": 0.37, "r²SCAN+rVV10": 0.33, "optB88-vdW": 0.43, "RPBE": 0.61, "range": "0.28 eV, 64% of their mean size (0.10 eV without RPBE)"}, "top_above_the_free_molecule_eV": {"rev-vdW-DF2": -0.21, "r²SCAN+rVV10": -0.31, "optB88-vdW": -0.23, "RPBE": 0.92, "range": "1.23 eV, 295% of their mean size (0.10 eV without RPBE)", "signs": "differ, but only by RPBE's"}, "reaction_energy_eV": {"rev-vdW-DF2": -0.7, "r²SCAN+rVV10": -0.7, "optB88-vdW": -0.61, "RPBE": -0.44, "range": "0.26 eV, 42% of their mean size (0.09 eV without RPBE)", "signs": "agree"}, "rates": {"about": "By transition-state theory, at kT/h over the highest in free energy of the top and the two sides, with no tunnelling, diffusion or count of equivalent paths. Where two fragments meet, a constant is per site, and is to be multiplied by both coverages. The adsorbate's atoms vibrate harmonically on a rigid slab, with imaginary modes and those under 50 cm⁻¹ raised to that, which understates the entropy of what is loosely bound.", "°C": [200, 300, 400], "forward": {"rev-vdW-DF2_zero_point_change_to_the_top_eV": -0.02, "rev-vdW-DF2_prefactor_over_the_top_at_300_°C_per_s": "3.6e+11", "log10_rate_constant_per_s": {"rev-vdW-DF2": [7.8, 8.5, 8.9], "r²SCAN+rVV10": [8.2, 8.8, 9.2], "optB88-vdW": [7.1, 7.9, 8.5], "RPBE": [5.2, 6.3, 7.1], "range": [3.0, 2.5, 2.1], "range_without_RPBE": [1.1, 0.9, 0.7]}}, "backward": {"rev-vdW-DF2_zero_point_change_to_the_top_eV": 0.01, "rev-vdW-DF2_prefactor_over_the_top_at_300_°C_per_s": "2.3e+12", "log10_rate_constant_per_s": {"rev-vdW-DF2": [0.9, 2.9, 4.3], "r²SCAN+rVV10": [1.3, 3.2, 4.6], "optB88-vdW": [1.1, 3.1, 4.5], "RPBE": [1.1, 3.0, 4.4], "range": [0.4, 0.3, 0.3], "range_without_RPBE": [0.4, 0.3, 0.3]}}, "from_the_gas": {"about": "Of an ideal gas that is trapped at every collision, and then either leaves or takes this step, on 15 sites a nm².", "collisions_per_site_and_s_at_10_Pa": [7100.0, 6500.0, 6000.0], "log10_chance_per_collision": {"rev-vdW-DF2": [-3.8, -4.0, -4.2], "r²SCAN+rVV10": [-2.8, -3.2, -3.4], "optB88-vdW": [-3.6, -3.8, -4.0], "RPBE": [-15.8, -13.9, -12.6], "range": [13.0, 10.7, 9.2], "range_without_RPBE": [1.0, 0.8, 0.8]}}}, "in_rev-vdW-DF2": {"apart": {"SiF3N(CH3)2*": "no bond to the slab", "N(CH3)2*": "N to 1 Si and 1 Ta", "SiF3*": "Si to 1 Ta"}, "along_the_path": {"before": {"eV_against_the_top_on_the_structures_mesh": -0.34, "parting_N5–Si10_Å": 1.75, "bonded": "N to 1 Si"}, "top": {"eV_against_the_top_on_the_structures_mesh": 0.0, "parting_N5–Si10_Å": 1.9, "bonded": "N to 1 Si; Si to 1 Si and 1 Ta"}, "after": {"eV_against_the_top_on_the_structures_mesh": -0.68, "parting_N5–Si10_Å": 3.56, "bonded": "N to 1 Si; Si to 1 Ta"}}, "at_the_top": {"bonds_to_the_slab_Å": {"N5–Si(s)": [1.93], "Si10–Si(s)": [2.73], "Si10–Ta(s)": [3.19]}, "own_bonds_Å": {"C1–N5": 1.49, "N5–C6": 1.49, "N5–Si10": 1.9, "Si10–F11": 1.63, "Si10–F12": 1.6, "Si10–F13": 1.62}, "bader_charge_e": -0.5, "bader_charges_e": {"C1": 0.27, "N5": -1.51, "C6": 0.28, "Si10": 2.85, "F11": -0.89, "F12": -0.87, "F13": -0.84}, "work_function_eV": {"clean": 4.94, "with_it": 4.78}, "d_band_centre_of_the_bonded_atoms_when_clean_eV": 0.62, "largest_move_of_a_slab_atom_Å": 0.11, "wavenumbers_cm-1": "63i 54 58 61 89 114 168 206 213 240 266 274 282 315 346 409 490 559 743 789 851 872 993 1068 1088 1148 1201 1380 1407 1418 1431 1439 1450 2929 2938 2999 3015 3030 3050", "structure_Å": "C1 0.00 0.00 2.43; H2 -1.00 0.21 2.02; H3 -0.04 0.03 3.53; H4 0.32 -1.00 2.09; N5 0.97 1.02 1.94; C6 2.32 0.75 2.52; H7 2.66 -0.24 2.18; H8 3.03 1.51 2.18; H9 2.25 0.76 3.62; Si10 0.31 2.78 2.24; F11 -0.97 3.77 2.10; F12 1.66 3.65 2.24; F13 0.07 2.47 3.81; Si(s) 0.84 1.27 0.02; Ta(s) -0.74 3.16 -0.74"}}, "notes": ["SiF3N(CH3)2* is taken as it lands from the gas, with no full bond from its Si to the slab. A form with one may be much lower, and may be the one in which it lands on another face.", "In RPBE the reactant lies above the free molecule at this structure, so that method's rates here mean little."], "run_times": ["a search for a fragment's poses with the learned potential PET-MAD (100 atoms): 1,526 s on 16 vCPUs (Intel Xeon).", "a search for a step's saddles with the learned potential PET-MAD (100 atoms): 1,329 s on 16 vCPUs (AMD EPYC).", "rev-vdW-DF2 search for a saddle and its ends in our DFT code, with the learned potential PET-MAD choosing the steps, 2 runs (100 atoms): 1,529 to 1,738 s each on 16 vCPUs (AMD EPYC, Intel Xeon).", "rev-vdW-DF2 relaxation of a slab in our DFT code (87 atoms): 36 s on 16 vCPUs (AMD EPYC).", "rev-vdW-DF2 single point on a slab in our DFT code, with a search for lower electronic states, 3 runs (87 to 100 atoms): 24 to 395 s each on 16 vCPUs (AMD EPYC).", "r²SCAN+rVV10 single point on a slab in our DFT code, with a search for lower electronic states, 2 runs (87 to 100 atoms): 135 to 667 s each on 16 vCPUs (AMD EPYC, Intel Xeon).", "optB88-vdW single point on a slab in our DFT code, with a search for lower electronic states, 2 runs (87 to 100 atoms): 43 to 137 s each on 16 vCPUs (AMD EPYC, Intel Xeon).", "RPBE single point on a slab in our DFT code, with a search for lower electronic states, 2 runs (87 to 100 atoms): 48 to 89 s each on 16 vCPUs (AMD EPYC, Intel Xeon).", "searches for saddles and their ends with a learned potential, and not DFT (100 atoms): 35 s on one shared H100.", "rev-vdW-DF2 force constants of an adsorbate by finite differences in our DFT code, 3 runs (100 atoms): 527 to 946 s each on 16 vCPUs (AMD EPYC)."]}